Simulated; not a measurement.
{"property": "how strain changes a hop's barrier", "host": "rock-salt MgO", "formula": "MgO", "defect": "an interstitial C", "symbol": "C_i", "method": "Plane-wave PAW DFT, in a supercell of 160 sites with one k-point away from Γ, Gaussian smearing of 0.01 eV and no symmetry, at 0 K and without vibrations, dispersion or spin–orbit coupling. The starts are the lowest form and the highest saddle of the lowest path for long-range travel that a search with elastic bands had found in r²SCAN, without strain and with an older build. r²SCAN relaxed the atoms to 0.005 eV/Å without strain, and to 0.01 at each strain of the series. The saddle, to twice those forces, came from a minimum-mode search that tested its curvature and order once but not its ends, and was mostly followed by relaxations across that mode and our own Newton steps along it. HSE06 and PBEsol each moved the atoms again, without strain. Each method has its own lattice and elastic constants, and its cutoff's middle is 570 eV in r²SCAN, 510 eV in HSE06 and 510 eV in PBEsol. Each relaxed cell was searched for lower electronic states. A strained one starts from the unstrained structure and magnetic order, so another form may come lower under strain. Dipoles come from the stress less the perfect supercell's, averaged over the defect's own symmetry. Charged formation energies have Kumagai and Oba's correction, with r²SCAN's static permittivity and its slope in the strain. Their dipoles take the band edge's own slope, in place of the program's estimated offset. A barrier is a plain difference of energies.", "known_error": "This kind missed its check against measurements. The main methods missed five measured migration volumes, all small, by 93% of their mean size on average. Only one was in a host with a gap, germanium, where r²SCAN has the right sign but over twice the size. No saddle's anisotropy was checked. A migration volume can depend on the supercell's size, mostly in oxides and Ge. In r²SCAN a larger supercell changed 13 of 77 migration volumes by over 10% and 0.5 Å³, with a median of 19% among those. Ten of them were among the 32 in oxides, and two among the five in Ge.", "definitions": "Strain and stress are positive in tension. The conventional cell's a lies along x and its b in the plane of x and y, and tensors are listed as xx, yy, zz, yz, xz and xy. The elastic dipole is minus the formation energy's slope in the strain, with the atoms' chemical potentials fixed. The relaxation volume is that energy's slope in the pressure, where 1 Å³ is 6.24 meV/GPa. It's the crystal's change of volume at a fixed number of sites. An atom's listed neighbours are only its nearest, and may leave out bonds that are over about a tenth longer. A charged defect's values depend on where its electrons go, and have the Fermi level tied to the valence band's top unless they name the conduction band. Where a strain splits either edge, dipoles and slopes take its mean. The barrier is the saddle's energy over the lowest form's, which needn't lie beside it, and leaves out the defect's formation. The migration dipole is the saddle's less the mean over the lowest form's orientations, and a positive migration volume means that pressure raises the barrier. Under biaxial strain the crystal is a film on the named plane with a free face, and under uniaxial stress a bar along the named direction with free sides, both by linear elasticity. Slopes are for the printed orientation under each equivalent plane or direction. The series takes at each sign the one that lowers the energy most, as if the defect could turn, and does so for the form and the saddle separately, so it gives the easiest copy of this hop, which needn't be enough for long-range travel. The barrier's slopes hold only while a strain splits the lowest form's orientations by less than kT.", "notes": ["This charge needn't be the stable one at a given Fermi level.", "In r²SCAN the correction for the charge's images gives +9 Å³ of the relaxation volume of the lowest form, which is less sure for that."], "host_crystal": {"space_group": "Fm-3m", "a_b_c_Å": {"r²SCAN": [4.204, 4.204, 4.204], "HSE06": [4.202, 4.202, 4.202], "PBEsol": [4.215, 4.215, 4.215]}, "volume_per_atom_Å3": {"r²SCAN": 9.29, "HSE06": 9.27, "PBEsol": 9.36}, "bulk_modulus_GPa": {"r²SCAN": 167, "HSE06": 167, "PBEsol": 157}, "elastic_constants_in_r²SCAN_GPa": {"C11": 310, "C12": 95, "C44": 157}, "band_gap_eV": {"r²SCAN": 5.69, "HSE06": 6.55, "PBEsol": 4.62}, "gap_under_pressure_meV_per_GPa": {"r²SCAN": 61.2, "HSE06": 64.5, "PBEsol": 61.0}}, "lowest_form": {"charge": 4, "net_spin_μB": 0, "structure_in_r²SCAN": {"point_group_within_0.1_Å": "-43m", "in_words": "One C lies between the sites, with 4 O at 1.41 Å and 4 Mg at 2.21 Å. The host's other largest moves are O by 0.41 Å, O by 0.41 Å, O by 0.41 Å and O by 0.41 Å.", "nearest_atoms_Å": ["C 0.00 0.00 0.00", "O -0.81 0.81 0.81", "O -0.81 -0.81 -0.81", "O 0.81 0.81 -0.81", "O 0.81 -0.81 0.81", "Mg -1.28 1.28 -1.27", "Mg -1.27 -1.28 1.28", "Mg 1.28 1.28 1.27", "Mg 1.27 -1.28 -1.28"]}, "Bader_charges_and_volumes_in_r²SCAN": "C +1.86 e and 2.5 Å³; the perfect host's Mg +1.74 e and 4.4 Å³; the perfect host's O -1.74 e and 14.1 Å³", "elastic_dipole_eV": {"r²SCAN": [27.7, 27.7, 27.7, 0.0, 0.0, 0.0], "HSE06": [27.2, 27.2, 27.2, 0.0, 0.0, 0.0], "PBEsol": [27.3, 27.3, 27.3, 0.0, 0.0, 0.0]}, "relaxation_volume_Å3": {"r²SCAN": 26.6, "HSE06": 26.1, "PBEsol": 27.8}, "relaxation_volume_with_the_Fermi_level_at_the_conduction_band_Å3": {"r²SCAN": 65.8, "HSE06": 67.5, "PBEsol": 66.8}}, "saddle": {"charge": 4, "net_spin_μB": 0, "structure_in_r²SCAN": {"point_group_within_0.1_Å": "m", "in_words": "One C lies between the sites, with 3 O at 1.34 to 1.39 Å and 1 Mg at 2.14 Å. One Mg lies between the sites, with 4 O at 1.82 to 1.93 Å, 1 C at 2.14 Å, 1 Mg at 2.33 Å and 2 Mg at 2.63 Å. A site of Mg, which in the perfect crystal has 6 neighbours at a mean 2.10 Å, is empty, with 1 O at 1.28 Å, 1 O at 1.49 Å, 2 O at 2.04 to 2.05 Å and 2 O at 2.37 to 2.38 Å from its middle. The host's other largest moves are O by 0.89 Å, O by 0.67 Å, Mg by 0.43 Å and Mg by 0.38 Å.", "nearest_atoms_Å": ["Mg -0.13 0.76 -0.75", "C 0.12 -0.75 0.74", "O 1.26 -0.20 0.19", "O 0.01 -0.36 2.02", "O 0.01 -2.03 0.35", "O -1.46 -0.17 0.17", "O 0.01 -0.08 -2.36", "O 0.02 2.37 0.08", "Mg -0.01 -2.39 2.37", "Mg 0.03 2.40 -2.40", "Mg -2.10 2.28 0.07", "Mg -2.10 -0.07 -2.27"]}, "Bader_charges_and_volumes_in_r²SCAN": "C +1.96 e and 2.8 Å³; Mg +1.70 e and 4.1 Å³", "elastic_dipole_eV": {"r²SCAN": [18.7, 39.8, 39.8, -6.9, -0.4, 0.4], "HSE06": [18.6, 39.1, 39.1, -6.8, -0.4, 0.4], "PBEsol": [18.9, 38.7, 38.7, -6.5, -0.4, 0.4]}, "relaxation_volume_Å3": {"r²SCAN": 31.5, "HSE06": 31.0, "PBEsol": 32.7}, "relaxation_volume_with_the_Fermi_level_at_the_conduction_band_Å3": {"r²SCAN": 70.7, "HSE06": 72.3, "PBEsol": 71.7}}, "hop": {"largest_moves_between_its_ends": "C by (-2.1, 0.0, 0.0) Å", "barrier_eV": {"r²SCAN": 2.64, "HSE06": 2.73, "PBEsol": 2.5}, "migration_dipole_eV": {"r²SCAN": [-8.8, 12.2, 12.2, -6.9, -0.4, 0.4], "HSE06": [-8.5, 12.0, 12.0, -6.8, -0.4, 0.4], "PBEsol": [-8.3, 11.5, 11.5, -6.5, -0.4, 0.4]}, "migration_volume_Å3": {"r²SCAN": 5.0, "HSE06": 5.0, "PBEsol": 5.0}, "slopes_of_the_barrier": {"meV_per_%_of_biaxial_strain": {"(0 0 1), (0 1 0)": {"r²SCAN": 41, "HSE06": 41, "PBEsol": 39}, "(1 0 0)": {"r²SCAN": -299, "HSE06": -294, "PBEsol": -282}}, "meV_per_%_of_strain_under_uniaxial_stress": {"[1 1 0], [1 0 -1]": {"r²SCAN": 15, "HSE06": 15, "PBEsol": 14}, "[1 -1 0], [1 0 1]": {"r²SCAN": 24, "HSE06": 24, "PBEsol": 22}, "[0 1 1]": {"r²SCAN": -70, "HSE06": -69, "PBEsol": -63}, "[0 1 -1]": {"r²SCAN": -214, "HSE06": -211, "PBEsol": -201}}}, "classical_rates_with_an_assumed_prefactor_of_1e13_per_s": {"at_400_°C": {"log10_of_hops_per_s": {"r²SCAN": -6.8, "HSE06": -7.4, "PBEsol": -5.7}, "factor_at_1_GPa_of_pressure": {"r²SCAN": 0.58, "HSE06": 0.59, "PBEsol": 0.58}, "range_of_the_methods_in_decades": 1.7}}}, "agreement_of_the_methods": "Each of the defect's volumes and slopes has 3 methods. Of the 11 that aren't close to zero, they agree on every sign, and their range is a median 6% of the largest size.", "series_in_r²SCAN": {"hydrostatic_pressure": {"volume_change_%": [-1.5, 0.0, 1.5], "pressure_GPa": [2.58, 0.0, -2.42], "lowest_form": {"mean_distance_from_C_to_its_4_nearest_O_Å": [1.406, 1.407, 1.408]}, "saddle": {"mean_distance_from_C_to_its_3_nearest_O_Å": [1.359, 1.358, 1.357]}, "barrier_eV": [2.717, 2.639, 2.561]}, "biaxial_strain_on_(0 0 1)_unless_another_is_named": {"strain_%": [-2.0, -1.0, 0.0, 1.0, 2.0], "stress_GPa": [-7.88, -3.7, 0.0, 3.26, 6.12], "volume_change_per_unit_strain": 1.39, "lowest_form": {"mean_distance_from_C_to_its_4_nearest_O_Å": [1.405, 1.406, 1.407, 1.408, 1.409]}, "saddle": {"plane": ["(0 0 1)", "(0 0 1)", null, "(1 0 0)", "(1 0 0)"], "mean_distance_from_C_to_its_3_nearest_O_Å": [1.355, 1.357, 1.358, 1.354, 1.352]}, "barrier_eV": [2.531, 2.594, 2.639, 2.359, 2.109]}, "uniaxial_stress_along_[1 1 0]_unless_another_is_named": {"strain_%": [-1.0, 0.0, 1.0], "stress_GPa": [-3.4, 0.0, 3.19], "volume_change_per_unit_strain": 0.66, "lowest_form": {"mean_distance_from_C_to_its_4_nearest_O_Å": [1.407, 1.407, 1.408]}, "saddle": {"direction": ["[1 -1 0]", null, "[0 1 -1]"], "mean_distance_from_C_to_its_3_nearest_O_Å": [1.358, 1.358, 1.355]}, "barrier_eV": [2.616, 2.639, 2.433]}}, "run_times": ["r²SCAN relaxation and search for lower states of the perfect supercell, in the DFT code (160 atoms): 104 s on 8 vCPUs (AMD EPYC).", "r²SCAN relaxation and search for lower states, in the DFT code (161 atoms): 149 s on 8 vCPUs (Intel Xeon).", "r²SCAN relaxations and searches for lower states under strain of the perfect supercell, in the DFT code, 6 runs (160 atoms): 143 to 279 s each on 8 vCPUs (AMD EPYC).", "r²SCAN relaxations and searches for lower states under strain, in the DFT code (161 atoms): 892 s on 8 vCPUs (Intel Xeon).", "r²SCAN saddle search and search for lower states, in the DFT code (161 atoms): 776 s on 8 vCPUs (Intel Xeon).", "r²SCAN saddle searches and searches for lower states under strain, in the DFT code (161 atoms): 1,011 s on 8 vCPUs (AMD EPYC).", "HSE06 relaxation and search for lower states of the perfect supercell, in the DFT code (160 atoms): 27 s on one H100.", "HSE06 relaxation and search for lower states, in the DFT code (161 atoms): 25 s on one H100.", "HSE06 saddle search and search for lower states, in the DFT code (161 atoms): 67 s on one H100.", "PBEsol relaxation and search for lower states of the perfect supercell, in the DFT code (160 atoms): 60 s on 8 vCPUs (AMD EPYC).", "PBEsol relaxation and search for lower states, in the DFT code (161 atoms): 76 s on 8 vCPUs (AMD EPYC).", "PBEsol saddle search and search for lower states, in the DFT code (161 atoms): 96 s on 8 vCPUs (AMD EPYC)."]}